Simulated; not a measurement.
{"formula": "C6H8O4Zn", "space_group": "P2/c", "property": "band gap under pressure", "method": {"name": "r²SCAN+rVV10, from cells of slightly less and more volume with the shape and atoms relaxed, at 0 K", "program": "dft", "known_error": "In our tests of r²SCAN on nine mostly stiff crystals without moments, the gap's dE/d ln V was on average 1.0 eV from the measured one and its dE/dP 7 meV per GPa, though a soft crystal's error per GPa can be many times that."}, "notes": ["The remaining notes are on the crystal's structure and ground state.", "The gap in r²SCAN+rVV10 is typically 20 to 30% too narrow, by our tests."], "caution": "Some of these results are doubtful; see the notes after them.", "structure": {"cell": {"a": 15.873, "b": 4.741, "c": 9.132, "beta": 90.78}, "sites": [["Zn", "4g", 0.244, 0.0382, 0.2095], ["H", "4g", -0.0035, 0.2788, 0.8778], ["H", "4g", 0.0645, 0.2648, 0.0297], ["H", "4g", 0.0626, 0.248, 0.3083], ["H", "4g", 0.1321, 0.2802, 0.4546], ["H", "4g", 0.362, 0.4492, 0.0946], ["H", "4g", 0.4228, 0.1464, 0.1185], ["H", "4g", 0.4421, 0.4231, 0.3704], ["H", "4g", 0.5011, 0.2667, 0.8842], ["C", "4g", 0.0309, 0.4112, 0.9564], ["C", "4g", 0.0943, 0.4056, 0.3773], ["C", "4g", 0.1552, 0.4369, 0.7828], ["C", "4g", 0.3357, 0.1256, 0.9429], ["C", "4g", 0.3979, 0.2899, 0.0344], ["C", "4g", 0.4686, 0.426, 0.9493], ["O", "4g", 0.1443, 0.1751, 0.7639], ["O", "4g", 0.2167, 0.4371, 0.2245], ["O", "4g", 0.2722, 0.0116, 0.0019], ["O", "4g", 0.3468, 0.1037, 0.8066]], "relaxed_in": "r²SCAN+rVV10", "starting_structure": "a measured one from the Crystallography Open Database"}, "values": {"gap_slope_with_pressure_meV_per_GPa": -46.4, "gap_slope_with_log_volume_eV": 0.97, "least_direct_gap_slope_with_log_volume_eV": 1.09, "hydrostatic_bulk_modulus_GPa": 20.9}, "ground_state": {"method": "r²SCAN+rVV10", "program": "dft", "energy_above_hull_meV_per_atom": 94, "band_gap_eV": 5.44, "magnetic_order": "none"}, "notes_on_the_results": {"notes": ["With 2% less and more volume (steps of 0.02 in ln V), and the shape and atoms relaxed, the pressure changes by +0.45 and −0.39 GPa, which is a bulk modulus of 20.9 GPa. Each 1% of volume changes a by 0.13%, b by 0.39% and c by 0.48%, and the angles too.", "The r²SCAN+rVV10 gap changes by −18 meV when squeezed and by +21 meV when stretched, so dE/d ln V is 0.97 eV and dE/dP is −46.4 meV per GPa.", "The least direct gap changes by −21 meV when squeezed and by +22 meV when stretched, so its dE/d ln V is 1.09 eV and its dE/dP is −51.9 meV per GPa.", "A slope of under 1 eV in the volume is within the method's error, so even its sign is unsure."]}, "run_times": {"this_property": ["r²SCAN+rVV10 relaxation in a fixed cell, 7 runs (76 atoms, 60 k-points): from 54 s (3 steps) to 2.5 min (7 steps) on 16 vCPUs (Intel Xeon), summing to 13 min.", "r²SCAN+rVV10 single point with band energies, 3 runs (76 atoms, 16 k-points): from 45 s (bands at 25 k-points) to 52 s (bands at 43 k-points) on 16 vCPUs (Intel Xeon), summing to 2.4 min.", "Together these used 4.1 vCPU-hours."]}}